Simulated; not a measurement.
{"formula": "PtGe2", "space_group": "Pnnm", "property": "core-level shift in X-ray photoemission", "of": {"line": "Ge 3d", "reference": "germanium, in space group 227"}, "method": {"name": "r²SCAN without spin–orbit coupling, with a core electron lifted to the Fermi level on one atom in a supercell of 24 atoms, and the valence electrons relaxed (ΔSCF). Our own script subtracts the reference crystal's result", "program": "VASP 6.6.1, with our DFT code and pydefect 0.10.1 for a charged supercell's images", "known_error": "In our tests on 43 lines of metals it missed the measured shifts by 0.3 eV on average, and Pd's and Pt's in intermetallics were about 0.6 too high."}, "notes": ["The reference is counted from its valence band's top, so the shift is higher than it would be from its Fermi level, by up to its gap. The reference's hole is corrected for its periodic images, and that is subtracted with it.", "A positive shift is a higher binding energy than the reference's. The initial-state part is from the level's depth in the ground state, and the screening part is positive where the hole is screened less well than in the reference. Satellites, vibrations and surfaces are left out.", "The level's depth is from the crystal's own cell, and the screening part from two runs of the supercell with the same settings, with the hole and without. There the hole's atom is a species of its own, and the others may have softer PAW files.", "The reference was calculated at its measured structure."], "caution": "The crystal's structure or ground state is in some doubt; see the notes after the results.", "values": {"binding_energy_from_the_fermi_level_eV": 28.84, "binding_energy_shift_eV": -0.52, "initial_state_part_eV": -0.18, "screening_part_eV": -0.34, "counted_from": "the Fermi level", "reference_counted_from": "the valence band's top"}, "structure": {"cell": {"a": 5.763, "b": 6.227, "c": 2.961}, "sites": [["Pt", "2a", 0, 0, 0], ["Ge", "4g", 0.1679, 0.3731, 0]], "relaxed_in": "r²SCAN", "starting_structure": "a measured one from the Crystallography Open Database"}, "ground_state": {"method": "r²SCAN", "program": "our DFT code", "energy_above_hull_meV_per_atom": 16, "magnetic_order": "none"}, "notes_on_the_results": {"notes": ["The remaining notes are on the crystal's structure and ground state.", "Learned potentials relaxed some other structures of this formula and put them higher, and DFT didn't calculate them, so one may still be lower."]}, "run_times": {"this_property": ["Our DFT code, r²SCAN DFPT permittivity and Born charges with their ground state (2 atoms, 9×9×9 k-mesh, 12×12×12 non-uniform k-mesh for the field's response in a reduced basis): 34 s on 4 vCPUs (Intel Xeon).", "pydefect, image-charge correction: 2 s on 4 vCPUs (AMD EPYC).", "Its runs, timed or not, include those on its reference."]}}